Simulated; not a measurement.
{"formula": "C9H15NO2", "space_group": "P1", "property": "orbital make-up of the electronic states", "method": {"name": "r²SCAN+rVV10, with Löwdin's projections of the states", "program": "our DFT code", "known_error": "In our tests on 61 crystals, our DFT code and VASP agreed within 0.05 eV on a centre and 1 point on a share nine times in ten, but another choice of orbitals often changes a share by 10 to 60% of itself, and typically moves a centre by 0.1 eV, or by 0.3 for an early metal's d and 0.7 for a metal's p."}, "notes": ["Our DFT code projects the states on free atoms' orbitals, made orthogonal by Löwdin's method, and our own script averages over energy, so counts and shares are approximate.", "A shell's centre is the mean energy of the middle 80% of its filled states, over all its element's atoms, and its marks are the means around their 10% and 90% points. Its count includes its share of the bonds, so a formally empty shell has one too.", "What a shell has below the lowest energy that is counted, as in the 2s bands of N, O and F, is left out, so its count can be short.", "Energies are from the valence-band top, and states are counted down to −12 eV. A shell may have gaps between its marks, so its centre is a mean and needn't be a level. Weight in a distant band can pull a mark far out, and the centre too.", "The shares of the highest filled and the lowest empty state are means over any states that are degenerate with them. Those within 0.3 eV can differ, since a flatter band nearby can outweigh that state.", "The rest of the states lies in shells that aren't named, such as most elements' outer s, or in no orbital, as between the atoms.", "The remaining notes are on the crystal's structure and ground state.", "In a crystal of molecules, the gap in r²SCAN+rVV10 was typically 35 to 45% narrower than by G₀W₀ in our tests."], "values": {"filled_shells": {"C 2p": {"electrons_per_atom": 2.8, "centre_eV": -4.53, "lower_mark_eV": -8.2, "upper_mark_eV": -1.9}, "H 1s": {"electrons_per_atom": 0.7, "centre_eV": -4.77, "lower_mark_eV": -9.9, "upper_mark_eV": -2.0}, "O 2p": {"electrons_per_atom": 4.6, "centre_eV": -3.01, "lower_mark_eV": -6.5, "upper_mark_eV": -0.2}, "N 2p": {"electrons_per_atom": 3.8, "centre_eV": -4.94, "lower_mark_eV": -9.9, "upper_mark_eV": -0.4}}, "shares_within_0.3_eV_of_the_valence_band_top_percent": {"O 2p": 69, "C 2p": 21, "N 2p": 5, "H 1s": 2, "the rest": 3}, "shares_within_0.3_eV_of_the_conduction_band_bottom_percent": {"C 2p": 55, "O 2p": 27, "H 1s": 13, "the rest": 5}, "shares_of_the_highest_filled_state_percent": {"O 2p": 70, "C 2p": 23, "N 2p": 3, "H 1s": 2, "the rest": 2}, "shares_of_the_lowest_empty_state_percent": {"C 2p": 54, "O 2p": 26, "H 1s": 14, "the rest": 5}}, "structure": {"cell": {"a": 4.875, "b": 9.853, "c": 9.69, "alpha": 97.79, "beta": 99.53, "gamma": 102.51}, "sites": [["C", "1a", 0, 0, 0], ["C", "1a", 0.0272, 0.1412, 0.4028], ["C", "1a", 0.2092, 0.2349, 0.5405], ["C", "1a", 0.2427, 0.0121, 0.6296], ["C", "1a", 0.2356, 0.2931, 0.0193], ["C", "1a", 0.2933, 0.5722, 0.6017], ["C", "1a", 0.3234, 0.4783, 0.4688], ["C", "1a", 0.3247, 0.0497, 0.0456], ["C", "1a", 0.4384, 0.3528, 0.5092], ["C", "1a", 0.4354, 0.2076, 0.0759], ["C", "1a", 0.5219, 0.5636, 0.3884], ["C", "1a", 0.8223, 0.0174, 0.4331], ["C", "1a", 0.9196, 0.7673, 0.1775], ["C", "1a", 0.8553, 0.5905, 0.9556], ["C", "1a", 0.8992, 0.8429, 0.9365], ["C", "1a", 0.9536, 0.9377, 0.5375], ["C", "1a", 0.9928, 0.7421, 0.0308], ["C", "1a", 0.9961, 0.2159, 0.8963], ["H", "1a", 0.0703, 0.282, 0.6002], ["H", "1a", 0.1111, 0.4378, 0.3984], ["H", "1a", 0.1761, 0.0991, 0.3454], ["H", "1a", 0.1568, 0.5133, 0.6634], ["H", "1a", 0.1301, 0.3232, 0.1066], ["H", "1a", 0.2054, 0.6606, 0.5757], ["H", "1a", 0.2266, 0.7584, 0.045], ["H", "1a", 0.3554, 0.3902, 0.994], ["H", "1a", 0.4078, 0.0077, 0.1382], ["H", "1a", 0.4505, 0.657, 0.3638], ["H", "1a", 0.4174, 0.0113, 0.9567], ["H", "1a", 0.5045, 0.6176, 0.6706], ["H", "1a", 0.5338, 0.3082, 0.4243], ["H", "1a", 0.5368, 0.5005, 0.2893], ["H", "1a", 0.5432, 0.1964, 0.6925], ["H", "1a", 0.611, 0.3919, 0.6037], ["H", "1a", 0.7387, 0.5999, 0.4536], ["H", "1a", 0.691, 0.7628, 0.1695], ["H", "1a", 0.6213, 0.5728, 0.932], ["H", "1a", 0.6638, 0.8154, 0.9077], ["H", "1a", 0.719, 0.0266, 0.8155], ["H", "1a", 0.8013, 0.9024, 0.6043], ["H", "1a", 0.9119, 0.1996, 0.336], ["H", "1a", 0.9692, 0.6865, 0.2377], ["H", "1a", 0.9024, 0.0223, 0.0923], ["H", "1a", 1.0427, 0.8696, 0.2392], ["H", "1a", 0.9807, 0.8411, 0.4764], ["H", "1a", 0.9086, 0.5145, 0.0213], ["H", "1a", 0.9773, 0.8268, 0.8371], ["H", "1a", 0.9229, 0.5665, 0.8551], ["O", "1a", 0.3743, 0.9447, 0.7049], ["O", "1a", 0.569, 0.98, 0.3771], ["O", "1a", 0.6765, 0.2655, 0.1426], ["O", "1a", 0.8932, 0.2798, 0.807], ["N", "1a", 0.3463, 0.1487, 0.6279], ["N", "1a", 0.9005, 0.0772, 0.891]], "relaxed_in": "r²SCAN+rVV10", "starting_structure": "a measured one from the Crystallography Open Database"}, "ground_state": {"method": "r²SCAN+rVV10", "program": "our DFT code", "energy_above_hull_meV_per_atom": 107, "magnetic_order": "none"}, "notes_on_the_results": {"notes": ["The remaining notes are on the crystal's structure and ground state.", "Its volume ends 9% smaller than in the measured structure from which it began. The calculation leaves out thermal and zero-point expansion."]}, "run_times": {"this_property": ["Our DFT code, r²SCAN+rVV10 single point with density of states (54 atoms, 54 k-points, 432-point k-mesh for the density of states): 2.6 min on 16 vCPUs (AMD EPYC)."]}}